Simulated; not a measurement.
{"formula": "NaPrTiO4", "space_group": "P4/nmm", "property": "Seebeck coefficient against doping and temperature", "of": {"carriers": "electrons"}, "method": {"name": "Boltzmann equation at a constant relaxation time, on HSE06's bands without spin–orbit coupling, as our own script fitted them to its levels and r²SCAN's", "program": "Our DFT code and BoltzTraP2 26.3.1", "known_error": "In our only tests with gaps over 1 eV in r²SCAN, on three oxides and TiCoSb, whose gaps reach 2.2 eV, it fell short of all 14 measured coefficients, typically by a third. Those tests were with spin–orbit coupling. Our checks add no k-points between the lines that a note describes, so a value can occasionally be off by several times what they show, above all where many bands cross near an edge, as in a supercell."}, "notes": ["Each mass is that of one parabolic band with as many electrons and the same conductivity or Seebeck coefficient.", "While one sign of carrier conducts, the coefficient depends on how the relaxation time changes with energy, and not on its length. The second set of values has scattering in proportion to the density of states, which in doped crystals missed measurements by more, nearly always falling short, and sometimes had the wrong sign.", "The highest power factor is sought among the dopings of 10¹⁷ to 10²¹ per cm³ that give the coefficient the carriers' own sign, and leave the Fermi level within 0.5 eV of the gap.", "Doping only moves the Fermi level in the static crystal's bands, which is crude at 10²¹ per cm³. Phonon drag and polarons are left out, and whether the crystal can be so doped or so heated isn't calculated.", "The remaining notes are on the crystal's structure and ground state.", "Pr is calculated as trivalent, with its 4f electrons held in the core, so their moment and levels are left out. Its PAW file is pslibrary's, regenerated with an added f projector that was set by agreement with VASP.", "Pr's filled 4f level can really lie above the anions' bands, and narrow the gap greatly.", "The gap in r²SCAN is usually too narrow, unless a real 4f level lies inside it."], "caution": "Some of these results are doubtful; see the notes after them.", "values": {"net_doping_per_cm3": [1e+18, 1e+19, 1e+20, 1e+21], "seebeck_coefficient_microvolt_per_K": {"300 K": [-561, -362, -166, -26], "600 K": [-621, -423, -225, -53], "900 K": [-657, -458, -260, -77]}, "seebeck_coefficient_with_scattering_by_density_of_states_microvolt_per_K": {"300 K": [-556, -357, -161, -21], "600 K": [-614, -416, -218, -43], "900 K": [-647, -449, -251, -63]}, "seebeck_coefficient_by_axis_microvolt_per_K": {"a": {"300 K": [-561, -362, -166, -26], "600 K": [-621, -423, -225, -53], "900 K": [-657, -458, -260, -77]}, "c": {"300 K": [null, null, null, null], "600 K": [null, null, null, null], "900 K": [null, null, null, null]}}, "conductivity_over_relaxation_time_1e18_per_ohm_m_s": {"300 K": [0.033, 0.33, 3.2, 28], "600 K": [0.031, 0.31, 3.1, 27], "900 K": [0.03, 0.3, 3.0, 27]}, "conductivity_over_relaxation_time_by_axis_1e18_per_ohm_m_s": {"a": {"300 K": [0.049, 0.49, 4.8, 42], "600 K": [0.047, 0.47, 4.7, 41], "900 K": [0.045, 0.45, 4.5, 40]}, "c": {"300 K": [null, null, null, null], "600 K": [null, null, null, null], "900 K": [null, null, null, null]}}, "fermi_level_above_the_conduction_band_bottom_eV": {"300 K": [-0.11, -0.05, 0.02, 0.26], "600 K": [-0.27, -0.15, -0.02, 0.26], "900 K": [-0.44, -0.26, -0.07, 0.25]}, "conductivity_mass_in_electron_masses": {"300 K": [0.86, 0.86, 0.87, 1.0], "600 K": [0.9, 0.9, 0.91, 1.0], "900 K": [0.93, 0.93, 0.94, 1.1]}, "seebeck_mass_in_electron_masses": {"300 K": [1.7, 1.7, 1.5, 0.88], "600 K": [1.3, 1.3, 1.3, 0.89], "900 K": [1.2, 1.2, 1.1, 0.89]}, "highest_power_factor_over_relaxation_time_1e10_W_per_m_K2_s": {"300 K": 8.9, "600 K": 17, "900 K": 25}, "doping_at_that_power_factor_per_cm3": {"300 K": 1e+20, "600 K": 2e+20, "900 K": 3e+20}, "seebeck_coefficient_at_that_power_factor_microvolt_per_K": {"300 K": -169, "600 K": -170, "900 K": -173}, "gap_of_these_bands_eV": 4.27}, "structure": {"origin_choice": 2, "cell": {"a": 3.734, "c": 13.087}, "sites": [["Na", "2c", 0.25, 0.25, 0.0826], ["Pr", "2c", 0.25, 0.25, 0.3903], ["Ti", "2c", 0.25, 0.25, 0.7749], ["O", "2c", 0.25, 0.25, 0.5715], ["O", "2c", 0.25, 0.25, 0.9081], ["O", "4f", 0.75, 0.25, 0.262]], "relaxed_in": "r²SCAN", "starting_structure": "a calculated one from the Materials Project"}, "ground_state": {"method": "r²SCAN", "program": "our DFT code", "energy_above_hull_meV_per_atom": 0, "magnetic_order_without_4f_moments": "none"}, "notes_on_the_results": {"notes": ["The bands are r²SCAN's, corrected by a fit to HSE06's own levels at 58 k-points. Near the edges the fit misses a point that is left out of it by about 6 meV, on average.", "The bands have a gap of 4.27 eV, against a gap of 3.03 eV in r²SCAN. The 4f electrons of Pr are held in the core. That leaves out their moments, which would scatter the carriers, and their levels, which may lie in the gap and trap them.", "These bands leave out spin–orbit coupling, which our DFT code can't give with the PAW files that we made to hold 4f in the core. It would change the coefficient wherever it splits or moves a band's edge. In VASP's r²SCAN, the bands have a gap of 3.03 eV with it, and a gap of 3.03 eV without.", "The sums count the calculated bands' states within 1.2 eV of the band edges, with BoltzTraP2's limit on the Fermi function's argument (fd._FD_XMAX) set to 60. For the second set, our script finds the mean squared velocity at each energy in bins of 0.005 meV, on up to eight randomly shifted k-meshes.", "BoltzTraP2 interpolated the bands from 468 k-points that symmetry leaves distinct, and misses further points near the edges by about 1 meV. The crystal's lattice planes lie up to 13.1 Å apart, so each k-point near a band edge was put on a line of 16 across the zone, at right angles to those planes. As a check, the sums were repeated with lines of half as many, and with a Fourier series that is smoother from one line to the next, each time with other random shifts. That changes the given tables of Seebeck coefficients and conductivities by 5% or less, with a coefficient's size taken as at least 86 μV/K and at most 500. Any that it changes by over 5%, or doesn't give, is null, as is an axis's coefficient wherever its conductivity is. So is any mass or power factor that rests on one, or itself changes by over 10%, or whose best doping isn't settled. The values along an axis are null wherever it conducts under 2% as well as the best, since the fit's errors of a few meV can exceed the bands' own dispersion along it.", "The values without an axis are for grains of all orientations side by side. It can conduct under 5% as well along c as it does at best, so the coefficient there is of little use."]}, "run_times": {"this_property": ["Our DFT code, r²SCAN single point with band energies, 5 runs (14 atoms, 50 k-points): from 8 s (bands at 4 k-points) to 22 s (bands at 10 k-points) on 4 vCPUs (Intel Xeon), summing to 64 s.", "Our DFT code, r²SCAN single point with band energies (14 atoms, 50 k-points, bands at 104 k-points): 12 s on 16 vCPUs (Intel Xeon).", "Gaussian-process model of a hybrid's correction to the bands, 3 runs: 1 to 3 s each on 4 vCPUs (AMD EPYC), summing to 6 s.", "Our DFT code, HSE06 single point with band energies, 2 runs (14 atoms, 36 k-points, light settings): 2.0 min (bands at 20 k-points) and 4.2 min (bands at 28 k-points) on 16 vCPUs.", "Our DFT code, r²SCAN single point with band energies, 2 runs (14 atoms, 50 k-points, bands at 168 k-points): 11 to 12 s each on 16 vCPUs (Intel Xeon).", "BoltzTraP2, band interpolation and Boltzmann transport, 3 runs (14 atoms, 12 bands): from 22 s (256 irreducible k-points) to 29 s (468 irreducible k-points) on 4 vCPUs (AMD EPYC), summing to 79 s.", "Together these used 2.0 vCPU-hours."]}}